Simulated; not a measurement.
{"formula": "Sr2TeF2", "space_group": "I4/mmm", "property": "point defect", "of": {"defect": "Br on Te's site"}, "method": {"name": "r²SCAN supercell at one k-point, searched from several starting structures in PBEsol, relaxed in VASP, given its energies by single points in our DFT code, corrected for its size, and set against HSE06's band edges", "program": "VASP 6.6.1 for the supercells' structures, with our DFT code for their energies, our DFT code for the band edges and the permittivity, and pydefect 0.10.1 for the correction", "known_error": "Twenty donors' levels were 0.15 eV from measured ones on average, but the seven deeper than 0.1 eV were 0.4 off and the worst 1.4; formation energies were 0.5 eV off for Schottky and Frenkel pairs, nearly all in halides, and a like calculation of neutral oxygen vacancies was 0.8 eV off. All those tests but the oxygen vacancies' had VASP's energies for the supercells, and not our DFT code's. The cells weren't relaxed again in our DFT code, which would usually change the energies only slightly."}, "notes": ["Charges from +1 to −1 were calculated, in a supercell of 60 atoms whose images lie 11.8 Å apart. There, at one mean-value k-point, away from Γ, VASP relaxed ten defect structures with PBEsol, and then, with r²SCAN, the best at each charge that the defect held. A relaxation stops, often at its first step in the second functional, once it is predicted to gain under 4 meV more in the first or 8 meV in the second, and that gain is counted. One that runs out of steps may have up to 50 meV left. The size correction (after Kumagai and Oba) uses a static permittivity of 10.7 to 11.8 by axis.", "The remaining notes are on the crystal's structure and ground state.", "The gap in r²SCAN is typically 20 to 30% too narrow, by our tests."], "caution": "Some of these results are doubtful; see the notes after them.", "structure": {"cell": {"a": 4.161, "c": 13.18}, "sites": [["Sr", "4e", 0, 0, 0.3534], ["Te", "2a", 0, 0, 0], ["F", "4d", 0, 0.5, 0.25]], "relaxed_in": "r²SCAN", "starting_structure": "a calculated one, made by putting other elements into a structure from the Materials Project or the Crystallography Open Database and relaxing it with the learned potential PET-OMat"}, "values": {"host_band_gap_eV": 3.12, "stable_charges": [1, 0], "further_charges_may_be_stable": true, "transition_levels": [{"charges": "+1/0", "above_valence_band_eV": 2.97, "below_conduction_band_eV": 0.15, "kind": "shallow donor"}], "formation_energy_with_fermi_level_at_valence_band_top_eV": {"+1": -2.1, "0": 0.87}, "formation_energy_with_fermi_level_in_mid_gap_eV": -0.54, "growth_for_these_energies": {"favours_the_defect": "most", "chemical_potentials_from_elements_at_0_K_eV": {"Br": -3.81, "Te": -4.08}, "in_equilibrium_with": ["the phases into which the crystal would decompose, in its place", "elemental Sr", "solid SrF₂ from the Materials Project", "solid SrTe from the Materials Project", "solid SrBrF from the Materials Project"]}}, "ground_state": {"method": "r²SCAN", "program": "our DFT code", "energy_above_hull_meV_per_atom": 16, "magnetic_order": "none"}, "notes_on_the_results": {"notes": ["Aligned by the mean electrostatic potential, HSE06's valence-band top lies 0.26 eV below r²SCAN's, and its conduction-band bottom 0.06 eV above r²SCAN's, whose gap is 2.81 eV with the supercell's settings. These values leave out spin–orbit coupling, which narrows the ground state's gap by 0.04 eV. Unless it is said below, a deep level stays put while those edges move, so its depth changes by that edge's shift.", "The formation energies and levels are from single points in our DFT code with r²SCAN, at the same k-point, on the structures that VASP relaxed: the perfect cell's and the defect's at a charge of +1. The elements' energies are our DFT code's too, as the chemical potentials are. The structures, the spins, the orbitals that decide which states count and the band masses are VASP's. So are r²SCAN's own gap and band edges above.", "The level (+1/0) is shallow: no deeper state of its electron was found by a search that began in PBEsol, and a hydrogen-like model with a calculated band mass of 1.5 free-electron masses binds it by roughly 0.15 eV.", "At a charge of +1, it has 8 Sr at 3.55 to 3.59 Å, 8 F at 3.86 Å and 4 Te at 4.05 Å, where Te had 8 Sr at 3.52 Å, 8 F at 3.90 Å and 4 Te at 4.16 Å.", "These energies put the crystal 16 meV per atom above its competing phases of other formulas, which is within the functional's error, so it is taken as level with them, which narrows the chemical potentials' range or fixes them.", "At a charge of −1 the extra electrons spread widely from each of the search's usual starting structures that settled in PBEsol, whose conduction band lies too low. So four distorted starting structures were relaxed again at a k-point where that band lies 0.18 eV higher. None gave a settled structure with those electrons localised in the gap. A DX centre isn't ruled out.", "Br₂ and F₂ are taken as no richer than at 1000 K and 1 bar, and all else is at 0 K. With the Fermi level less than 2.10 eV above the valence-band top its energy is below zero, so it would form until it had pushed the Fermi level back.", "Only the nearest neighbours are listed, so longer bonds may be left out. HSE06 often makes so wide a gap too narrow, by a few tenths of an eV or, in the widest, by over 2 eV, so levels may lie further from one edge or both than is given, and one just inside the true gap may be missed. The edges' error also passes into the formation energies of charged states, and of those with a shallow or localised carrier."]}, "run_times": {"this_property": ["Our DFT code, r²SCAN single point (5 atoms, 72 k-points): 5 s on 4 vCPUs (Intel Xeon).", "Our DFT code, HSE06 single point (5 atoms, 72 k-points): 7 s on 16 vCPUs (AMD EPYC).", "Our DFT code, r²SCAN single point with band energies (5 atoms, 147 k-points, bands at 4 k-points): 6 s on 4 vCPUs (Intel Xeon).", "Our DFT code, r²SCAN DFPT Γ-point phonons, permittivity and Born charges with their ground state (5 atoms, 72 k-points, 243-point k-mesh for the density and further k-points of its own for the field's response): 68 s on 4 vCPUs (Intel Xeon).", "pydefect, finite-size charge corrections, 9 runs: 2 s each on 4 vCPUs (AMD EPYC), summing to 18 s.", "Our DFT code, r²SCAN single point, 2 runs (60 atoms, 1 k-point): 29 s and 44 s (charged cell) on 4 vCPUs (Intel Xeon).", "Its runs, timed or not, include those on the perfect crystal, and any on an element, but not those behind its hull of competing phases."]}}